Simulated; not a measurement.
{"formula": "TbRhO3", "space_group": "Pnma", "property": "band gap", "method": {"name": "HSE06, without phonons or spin–orbit coupling", "program": "our DFT code"}, "notes": ["If this gap lies between the filled and the empty d levels of Rh, excitations within that shell can absorb light far below it.", "Real 4f levels can lie within the gap, and absorb light below it.", "The remaining notes are on the crystal's structure and ground state.", "Tb is calculated as trivalent, with its 4f electrons held in the core, so their moment and levels are left out. Its PAW file is pslibrary's, regenerated with an added f projector that was set by agreement with VASP."], "structure": {"cell": {"a": 5.774, "b": 7.596, "c": 5.228}, "sites": [["Tb", "4c", 0.0844, 0.25, 0.4696], ["Rh", "4a", 0, 0, 0], ["O", "4c", 0.4519, 0.25, 0.6298], ["O", "8d", 0.191, 0.5599, 0.6772]], "relaxed_in": "r²SCAN", "starting_structure": "a measured one from the Crystallography Open Database"}, "values": {"band_gap_eV": 2.58, "gap_type": "direct", "valence_top_at": "Γ", "conduction_bottom_at": "Γ", "least_direct_gap_eV": 2.58}, "ground_state": {"method": "r²SCAN", "program": "our DFT code", "energy_above_hull_meV_per_atom": 0, "band_gap_eV": 1.16, "magnetic_order_without_4f_moments": "none"}, "notes_on_the_results": {"notes": ["The remaining notes are on the crystal's structure and ground state.", "Tb's filled 4f level can really lie above the anions' bands, and narrow the gap greatly. Tb₂O₃'s measured optical gap is 3.8 eV (quoted by Gillen et al., arXiv:1208.0503), while in our test HSE06 gave 5.1 with Tb's 4f shell frozen."], "on_the_method": {"known_error": "In our tests on 13 compounds of Ru, Rh or Os without moments, to which it gave under 2.3 eV, HSE06's gap was always wider than the measured one, by 0.35 eV on average."}}, "run_times": {"this_property": ["Our DFT code, HSE06 single point with band energies (20 atoms, 90 k-points, bands at 7 k-points): 7.0 min on 16 vCPUs (AMD EPYC)."]}}